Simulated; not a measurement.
{"formula": "NiPtO2", "space_group": "R-3m", "property": "relaxed structure and formation energy", "method": {"name": "r²SCAN+U (U = 2.4 eV on Ni)", "program": "dft", "known_error": "On oxides and halides with a U in our tests, it missed measured formation enthalpies by 0.03 eV per atom and volumes by 1% on average. Its competing phases and elements may have used any of our builds. Put on one zero, their energies agreed within 0.13 meV per atom in nine of ten, but about one magnetic run in fifty ended in another state."}, "notes": ["A learned potential took the relaxation's first steps, and DFT finished it. No distortion of lower symmetry was looked for, except any that an order of spins or orbitals brings, so the crystal may be unstable against one.", "The values with spin–orbit coupling rest on a further run, with no atom moved and the spins started along c. All the others leave it out.", "The hull is built from a list of measured and predicted phases of these elements, in the same method. Most of those were relaxed by a learned potential and then loosely by DFT, which in a few left the potential's cell as it was.", "The energies of the metals with a U, and of O₂, F₂ and Cl₂, each have a shift that is fitted to measured formation enthalpies.", "The states at the Fermi level are averaged over about 0.1 eV.", "The formation energy is relative to Ni's fitted energy, fcc Pt and O₂'s fitted energy.", "Our list of phases has no other structure of this formula, so none was compared.", "The relaxed crystal is itself among the listed phases, one from the Materials Project.", "r²SCAN+U can choose the wrong magnetic order, or give one to a crystal that really has none."], "caution": "Some of these results are doubtful; see the notes after them.", "structure": {"cell": {"a": 2.886, "c": 18.018}, "sites": [["Ni", "3a", 0, 0, 0], ["Pt", "3b", 0, 0, 0.5], ["O", "6c", 0, 0, 0.3918]], "relaxed_in": "r²SCAN+U (U = 2.4 eV on Ni)", "before_relaxation": {"source": "a calculated one from the Materials Project", "space_group": "R-3m", "cell": {"a": 2.923, "c": 18.24}, "sites": [["Ni", "3a", 0, 0, 0], ["Pt", "3b", 0, 0, 0.5], ["O", "6c", 0, 0, 0.3925]]}}, "values": {"formation_energy_eV_per_atom": -0.905, "energy_above_hull_meV_per_atom": 2, "band_gap_eV": 0.0, "states_at_fermi_level_per_eV_per_atom": 0.35, "unenhanced_sommerfeld_coefficient_mJ_per_K2_per_mol_of_atoms": 0.82, "density_g_per_cm3": 10.96, "volume_Å3_per_atom": 10.83, "magnetic_order": "ferromagnetic", "kind_of_order_is_decided_in_this_method": true, "net_moment_μB_per_formula_unit": 1.03, "formation_energy_with_spin_orbit_eV_per_atom": -0.908, "band_gap_with_spin_orbit_eV": 0.0, "states_at_fermi_level_with_spin_orbit_per_eV_per_atom": 0.37, "dimensions_of_bonding": 3, "is_polar": false, "nearest_neighbours_Å": {"Pt–O": 1.95, "Ni–O": 1.97}, "neighbours": {"Ni": "6 O at 1.97 Å [NiO₆ octahedron, angles 86 to 94°]", "Pt": "2 O at 1.95 Å (180° apart) and 6 Pt at 2.89 Å", "O": "1 Pt at 1.95 Å and 3 Ni at 1.97 Å"}, "shortest_distances_of_other_pairs_Å": {"Ni–Ni": 2.89, "Ni–Pt": 3.43}, "lowest_mixture_of_other_formulas": [{"formula": "NiPt3O6", "space_group": "Pbam", "share_of_atoms": 0.5, "formation_energy_eV_per_atom": -0.827, "structure_is_from": "the Materials Project"}, {"formula": "NiO", "space_group": "Fm-3m", "share_of_atoms": 0.4, "formation_energy_eV_per_atom": -1.234, "structure_is_from": "the Materials Project"}, {"formula": "Pt", "share_of_atoms": 0.1}], "energy_above_that_mixture_meV_per_atom": 2}, "notes_on_the_results": {"notes": ["Through its 6 O, Ni shares edges with 6 Ni. That count leaves out Pt.", "Occupations of the d shells' natural orbitals, out of 1 for each spin, with U = 2.4 eV on Ni: Ni, majority 1.00, 0.99 × 2, 0.92 × 2 and minority 0.99 × 3, 0.21 × 2.", "The electrons with a U may settle in several states, and this is the lowest that a search found in this cell.", "The crystal comes out as a metal with its U, which suits insulators: a U favours moments, and an order of charges or orbitals that would open a gap can be missed."]}, "run_times": {"relaxation_and_ground_state": ["r²SCAN+U single point (4 atoms, 256 k-points, spin-polarised): 9 s on 4 vCPUs (Intel Xeon 6975P-C).", "r²SCAN+U search for the lowest filling of the orbitals, 2 runs (4 atoms, 50 k-points, spin-polarised, light settings): 3 to 4 s each on 4 vCPUs.", "r²SCAN+U single point, 3 runs (4 atoms, spin-polarised): from 3 s (121 k-points, light settings) to 7 s (256 k-points) on 4 vCPUs (Intel Xeon 6975P-C), summing to 15 s.", "r²SCAN+U relaxation, 2 runs (4 atoms, spin-polarised, 6 steps): 10 s (968 k-points) and 52 s (5,776 k-points) on 4 vCPUs (Intel Xeon 6975P-C).", "r²SCAN+U relaxation (4 atoms, 6,125 k-points, spin-polarised, 6 steps): 30 s on 16 vCPUs (AMD EPYC).", "r²SCAN+U single point, 9 runs (light settings): from 11 s (4 atoms, 722 k-points) to 40 s (8 atoms, 392 k-points, spin-polarised) on 4 vCPUs (Intel Xeon), summing to 3.3 min.", "r²SCAN+U single point, 7 runs (spin-polarised): from 30 s (16 atoms, 196 k-points, light settings) to 1.7 min (8 atoms, 2,888 k-points) on 16 vCPUs (Intel Xeon), summing to 6.3 min.", "r²SCAN+U relaxation, 3 runs (spin-polarised, 6 steps): from 19 s (8 atoms, 484 k-points) to 4.6 min (16 atoms, 480 k-points) on 16 vCPUs (Intel Xeon), summing to 7.8 min.", "r²SCAN+U single point with band energies (4 atoms, 5,776 k-points, bands at 582 k-points, spin-polarised): 43 s on 4 vCPUs (Intel Xeon 6975P-C).", "r²SCAN+U single point with density of states (4 atoms, 3,200 k-points, spin-polarised): 23 s on 4 vCPUs (Intel Xeon 6975P-C).", "r²SCAN+U+SOC single point with density of states (4 atoms, 3,200 k-points): 52 s on 16 vCPUs (AMD EPYC).", "Together these used 4.5 vCPU-hours."]}}